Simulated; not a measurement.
{"formula": "Nb4C2BiS", "space_group": "P-6m2", "property": "relaxed structure and formation energy", "method": {"name": "r²SCAN", "program": "dft", "known_error": "On compounds other than oxides and halides in our tests, it missed measured formation enthalpies by 0.06 eV per atom and volumes by 1.6% on average. Its competing phases and elements may have used any of our builds. Put on one zero, their energies agreed within 0.13 meV per atom in nine of ten, but about one magnetic run in fifty ended in another state."}, "notes": ["A learned potential took the relaxation's first steps, and DFT finished it. No distortion of lower symmetry was looked for, except any that an order of spins or orbitals brings, so the crystal may be unstable against one.", "The values with spin–orbit coupling rest on a further run, with no atom moved. All the others leave it out.", "The hull is built from a list of measured and predicted phases of these elements, in the same method. Most of those were relaxed by a learned potential and then loosely by DFT, which in a few left the potential's cell as it was.", "In our tests the cohesive energies of 22 transition metals missed by 0.4 eV per atom on average, and a compound carries its elements' errors in proportion.", "Without spin–orbit coupling, which lowers free atoms of Tl, Pb, Bi and Po, the cohesive energy is too high.", "The states at the Fermi level are averaged over about 0.1 eV.", "A label such as Nb1 counts that element's sites, in the structure's order.", "Our list of phases has no other structure of this formula, so none was compared."], "values": {"formation_energy_eV_per_atom": -0.622, "energy_above_hull_meV_per_atom": 79, "cohesive_energy_eV_per_atom": 6.4, "band_gap_eV": 0.0, "states_at_fermi_level_per_eV_per_atom": 0.51, "unenhanced_sommerfeld_coefficient_mJ_per_K2_per_mol_of_atoms": 1.21, "density_g_per_cm3": 8.65, "volume_Å3_per_atom": 15.27, "magnetic_order": "none", "formation_energy_with_spin_orbit_eV_per_atom": -0.615, "band_gap_with_spin_orbit_eV": 0.0, "states_at_fermi_level_with_spin_orbit_per_eV_per_atom": 0.46, "dimensions_of_bonding": 3, "is_polar": false, "nearest_neighbours_Å": {"Nb–C": 2.19, "Nb–S": 2.61, "Nb–Bi": 3.04}, "neighbours": {"Nb1": "3 C at 2.24 Å, 3 S at 2.61 Å and 10 Nb (3 at 2.89, 6 at 3.36 and 1 at 3.50 Å) [NbC₃S₃ octahedron, angles 80 to 97°]", "Nb2": "3 C at 2.19 Å, 9 Nb (3 at 2.89 and 6 at 3.36 Å) and 3 Bi at 3.04 Å", "C": "6 Nb (3 at 2.19 and 3 at 2.24 Å)", "Bi": "6 Nb at 3.04 Å and 6 Bi at 3.36 Å [anticuboctahedron]", "S": "6 Nb at 2.61 Å"}, "lowest_mixture_of_other_formulas": [{"formula": "Nb2C", "space_group": "Pnma", "share_of_atoms": 0.398, "formation_energy_eV_per_atom": -0.591, "structure_is_from": "the Materials Project"}, {"formula": "Nb6C5", "space_group": "C2/m", "share_of_atoms": 0.258, "formation_energy_eV_per_atom": -0.699, "structure_is_from": "the Materials Project"}, {"formula": "Nb3S4", "space_group": "P6_3/m", "share_of_atoms": 0.219, "formation_energy_eV_per_atom": -1.303, "structure_is_from": "the Materials Project"}, {"formula": "Bi", "share_of_atoms": 0.125}], "energy_above_that_mixture_meV_per_atom": 79}, "structure": {"cell": {"a": 3.362, "c": 12.482}, "sites": [["Nb", "2g", 0, 0, 0.3597], ["Nb", "2h", "1/3", "2/3", 0.1879], ["C", "2i", "2/3", "1/3", 0.2697], ["Bi", "1a", 0, 0, 0], ["S", "1d", "1/3", "2/3", 0.5]], "relaxed_in": "r²SCAN", "before_relaxation": {"source": "a calculated one from the Open Quantum Materials Database", "space_group": "P-6m2", "cell": {"a": 3.358, "c": 12.663}, "sites": [["Nb", "2g", 0, 0, 0.3613], ["Nb", "2h", "1/3", "2/3", 0.1882], ["C", "2i", "2/3", "1/3", 0.27], ["Bi", "1a", 0, 0, 0], ["S", "1d", "1/3", "2/3", 0.5]]}}, "notes_on_the_results": {"notes": ["Through its 3 C and 3 S, Nb1 shares a face with 1 Nb, edges with 9 Nb, and corners with 9 Nb (Nb–C/S–Nb 136 to 178°). Through its 3 C, Nb2 shares edges with 3 Nb, and corners with 9 Nb (Nb–C–Nb 100 to 178°). That count leaves out Bi.", "The formation energy is relative to bcc Nb, graphite, rhombohedral Bi and orthorhombic S₈.", "No lower state came from starting with parallel spins."]}, "run_times": {"relaxation_and_ground_state": ["The learned potential PET-MAD, first guess at the structure, which DFT may not use (8 atoms): 14 s on 4 vCPUs (AMD EPYC).", "r²SCAN single point, 5 runs (8 atoms): from 10 s (363 k-points, light settings) to 19 s (900 k-points) on 4 vCPUs, summing to 72 s.", "r²SCAN relaxation (8 atoms, 363 k-points, 6 steps): 17 s on 4 vCPUs (Intel Xeon).", "r²SCAN relaxation (8 atoms, 900 k-points, 3 steps): 13 s on 16 vCPUs (AMD EPYC).", "r²SCAN single point with band energies (8 atoms, 576 k-points, bands at 180 k-points): 30 s on 4 vCPUs (Intel Xeon).", "r²SCAN single point with density of states (8 atoms, 243 k-points, 1,944-point k-mesh for the density of states): 22 s on 4 vCPUs (AMD EPYC).", "r²SCAN+SOC single point with density of states (8 atoms, 243 k-points, 1,944-point k-mesh for the density of states): 19 s on 16 vCPUs (AMD EPYC).", "Together these used 19 vCPU-minutes."]}}